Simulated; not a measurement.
{"formula": "Ti11Co4Al9", "space_group": "Cmmm", "property": "Bader charges", "method": {"name": "r²SCAN, with Bader's analysis of the density", "program": "our DFT code", "known_error": "In our tests on over 100 crystals, our DFT code's and VASP's mean charges of an element differed by 0.01 e in the median, and by about 0.3 e at most, in perchlorates, where our DFT code's match a calculation with all the electrons."}, "notes": ["Sites are numbered by element in the order of the structure's list, and are given only where an element's atoms differ by 0.05 e or more.", "A Bader charge is not an oxidation state: in a salt it's usually smaller, and in an alloy it also counts how the atoms share the space.", "Our own script averages the atoms' charges, and gives any maximum of the density on a bond between two like atoms of a non-metal or metalloid to those atoms.", "Electrons between the atoms, as in an electride, count as an atom's unless the density has a maximum there.", "The remaining notes are on the crystal's structure and ground state.", "r²SCAN puts the magnetic metals Cr, Fe and Co too low in energy beside many of their compounds, so one that has been made can seem unstable, most of all where that element is among its competing phases.", "r²SCAN can give a metal moments that are too large, or that the real one lacks, and can choose the wrong order."], "values": {"mean_charges_e": {"Ti": 1.05, "Co": -2.1, "Al": -0.35}, "charges_of_unlike_sites_e": {"Ti1": 0.75, "Ti2": 1.27, "Ti3": 0.82, "Ti4": 1.27, "Ti5": 1.01, "Al1": 0.13, "Al2": -0.46, "Al3": -0.36}, "mean_basin_volumes_Å3": {"Ti": 11.7, "Co": 19.4, "Al": 17.3}}, "structure": {"cell": {"a": 12.777, "b": 19.068, "c": 2.967}, "sites": [["Ti", "2a", 0, 0, 0], ["Ti", "4g", 0.3148, 0, 0], ["Ti", "4i", 0, 0.1554, 0], ["Ti", "4i", 0, 0.3766, 0], ["Ti", "8p", 0.2386, 0.1754, 0], ["Co", "8q", 0.1542, 0.3972, 0.5], ["Al", "2c", 0.5, 0, 0.5], ["Al", "8q", 0.1038, 0.2631, 0.5], ["Al", "8q", 0.147, 0.0716, 0.5]], "relaxed_in": "r²SCAN", "starting_structure": "a calculated one from the Alexandria database"}, "ground_state": {"method": "r²SCAN", "program": "our DFT code", "energy_above_hull_meV_per_atom": 16, "magnetic_order": "antiferromagnetic"}, "run_times": {"this_property": ["Our DFT code, r²SCAN single point with Bader charges (24 atoms, 240 k-points, spin-polarised): 2.1 min on 16 vCPUs (Intel Xeon)."]}}